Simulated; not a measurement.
{"formula": "Hf2ZrN4", "space_group": "Cmcm", "property": "Seebeck coefficient against doping and temperature", "of": {"carriers": "electrons"}, "method": {"name": "Boltzmann equation at a constant relaxation time, on r²SCAN's bands with spin–orbit coupling", "program": "The DFT code and BoltzTraP2 26.3.1", "known_error": "In our tests on 18 doped crystals with gaps under 1 eV in r²SCAN, it missed 76 measured coefficients by 24 μV/K in the median, and nine in ten by under 100. Our checks add no k-points between the lines that a note describes, so a value can occasionally be off by several times what they show, above all where many bands cross near an edge, as in a supercell."}, "notes": ["The undoped values hang on the gap, and the coefficient above all on the assumption that electrons and holes have the same relaxation time.", "Each mass is that of one parabolic band with as many electrons and the same conductivity or Seebeck coefficient. Those are of the electrons alone, and count the undoped crystal's own among them.", "The values without an axis are for grains of all orientations side by side.", "While one sign of carrier conducts, the coefficient depends on how the relaxation time changes with energy, and not on its length. The second set of values has scattering in proportion to the density of states, which in doped crystals missed measurements by more, nearly always falling short, and sometimes had the wrong sign.", "The highest power factor is sought among the dopings of 10¹⁷ to 10²¹ per cm³ that give the coefficient the carriers' own sign, and leave the Fermi level within 0.5 eV of the gap.", "Doping only moves the Fermi level in the static crystal's bands, which is crude at 10²¹ per cm³. Phonon drag and polarons are left out, and whether the crystal can be so doped or so heated isn't calculated."], "caution": "Some of these results are doubtful; see the notes after them.", "structure": {"cell": {"a": 3.105, "b": 10.362, "c": 10.425}, "sites": [["Hf", "8f", 0, 0.3684, 0.0726], ["Zr", "4c", 0, 0.1151, 0.25], ["N", "4a", 0, 0, 0], ["N", "4c", 0, 0.4726, 0.25], ["N", "8f", 0, 0.27, 0.6205]], "relaxed_in": "r²SCAN", "starting_structure": "a calculated one from the Open Quantum Materials Database"}, "values": {"net_doping_per_cm3": [1e+18, 1e+19, 1e+20, 1e+21], "seebeck_coefficient_microvolt_per_K": {"300 K": [-412, -242, -90, -22], "600 K": [-106, -221, -154, -43], "900 K": [-60, -96, -177, -64]}, "seebeck_coefficient_with_scattering_by_density_of_states_microvolt_per_K": {"300 K": [-366, -184, -55, -13], "600 K": [-216, -227, -112, -26], "900 K": [-159, -169, -145, -38]}, "seebeck_coefficient_by_axis_microvolt_per_K": {"a": {"300 K": [-435, -250, -97, -22], "600 K": [-298, -299, -161, -44], "900 K": [-221, -231, -197, -65]}, "b": {"300 K": [-409, -228, -77, -25], "600 K": [-190, -247, -145, -47], "900 K": [-121, -148, -180, -67]}, "c": {"300 K": [-380, -244, -91, -19], "600 K": [99, -98, -148, -38], "900 K": [108, 66, -138, -56]}}, "conductivity_over_relaxation_time_1e18_per_ohm_m_s": {"300 K": [0.07, 0.66, 5.5, 40], "600 K": [0.57, 0.82, 5.2, 40], "900 K": [2.1, 2.2, 5.2, 40]}, "conductivity_over_relaxation_time_by_axis_1e18_per_ohm_m_s": {"a": {"300 K": [0.09, 0.86, 7.8, 62], "600 K": [0.6, 1.1, 7.5, 61], "900 K": [2.3, 2.6, 7.6, 61]}, "b": {"300 K": [0.063, 0.58, 4.2, 31], "600 K": [0.39, 0.62, 3.8, 31], "900 K": [1.4, 1.5, 3.8, 30]}, "c": {"300 K": [0.058, 0.53, 4.6, 28], "600 K": [0.71, 0.8, 4.2, 27], "900 K": [2.7, 2.6, 4.3, 27]}}, "undoped_seebeck_coefficient_microvolt_per_K": {"300 K": -178, "600 K": -84, "900 K": -55}, "undoped_seebeck_coefficient_with_scattering_by_density_of_states_microvolt_per_K": {"300 K": -380, "600 K": -209, "900 K": -158}, "undoped_seebeck_coefficient_by_axis_microvolt_per_K": {"a": {"300 K": -485, "600 K": -292, "900 K": -219}, "b": {"300 K": -343, "600 K": -175, "900 K": -118}, "c": {"300 K": 147, "600 K": 124, "900 K": 113}}, "undoped_conductivity_over_relaxation_time_1e18_per_ohm_m_s": {"300 K": 0.019, "600 K": 0.55, "900 K": 2.1}, "undoped_conductivity_over_relaxation_time_by_axis_1e18_per_ohm_m_s": {"a": {"300 K": 0.018, "600 K": 0.56, "900 K": 2.2}, "b": {"300 K": 0.014, "600 K": 0.37, "900 K": 1.4}, "c": {"300 K": 0.024, "600 K": 0.72, "900 K": 2.7}}, "undoped_carriers_of_each_sign_per_cm3": {"300 K": 1.9e+17, "600 K": 6.4e+18, "900 K": 2.7e+19}, "fermi_level_above_the_conduction_band_bottom_eV": {"300 K": [-0.06, 0.0, 0.1, 0.46], "600 K": [-0.09, -0.05, 0.08, 0.46], "900 K": [-0.08, -0.06, 0.05, 0.45]}, "conductivity_mass_in_electron_masses": {"300 K": [0.42, 0.43, 0.51, 0.71], "600 K": [0.5, 0.5, 0.55, 0.71], "900 K": [0.56, 0.56, 0.58, 0.71]}, "seebeck_mass_in_electron_masses": {"300 K": [0.63, 0.64, 0.69, 0.72], "600 K": [0.67, 0.67, 0.69, 0.73], "900 K": [0.69, 0.69, 0.7, 0.73]}, "highest_power_factor_over_relaxation_time_1e10_W_per_m_K2_s": {"300 K": 5.0, "600 K": 12, "900 K": 20}, "doping_at_that_power_factor_per_cm3": {"300 K": 4e+19, "600 K": 1e+20, "900 K": 3e+20}, "seebeck_coefficient_at_that_power_factor_microvolt_per_K": {"300 K": -135, "600 K": -141, "900 K": -128}, "gap_of_these_bands_eV": 0.25}, "ground_state": {"method": "r²SCAN", "program": "dft", "energy_above_hull_meV_per_atom": 0, "magnetic_order": "none"}, "notes_on_the_results": {"notes": ["The undoped crystal's own electrons and holes change the coefficient by 10 μV/K or more up to 10¹⁸ per cm³ at 300 K, up to 10¹⁹ at 600 K and up to 10²⁰ at 900 K, and the second set's often at heavier doping and lower temperature too. Those values hang on the gap, and on giving electrons and holes the same relaxation time. r²SCAN usually makes a gap too narrow. HSE06 gives these bands a gap of 0.72 eV.", "The bands have a gap of 0.25 eV, against a gap of 0.25 eV without spin–orbit coupling.", "Within 0.3 eV of their bottom, the conduction bands have minima at a point near k = (0, 0.7, 0) (2 valleys). Here k is in the reciprocal axes of the conventional cell. Valleys with a barrier of under 15 meV between them count as one. Where two bands cross, the interpolation can make the crossing look like a valley.", "The sums count the calculated bands' states within 1.2 eV of the band edges, with BoltzTraP2's limit on the Fermi function's argument (fd._FD_XMAX) set to 60. For the second set, our script finds the mean squared velocity at each energy in bins of 0.005 meV, on up to eight randomly shifted k-meshes.", "BoltzTraP2 interpolated the bands from 740 k-points that symmetry leaves distinct, and misses further points near the edges by about 1 meV. The crystal's lattice planes lie up to 10.4 Å apart, so each k-point near a band edge was put on a line of 12 across the zone, at right angles to those planes. As a check, the sums were repeated with lines of half as many, and with a Fourier series that is smoother from one line to the next, and on a coarser mesh of the interpolated bands, each time with other random shifts. That changes the given tables of Seebeck coefficients and conductivities by 4% or less, with a coefficient's size taken as at least 86 μV/K and at most 500.", "The remaining notes are on the crystal's structure and ground state.", "In r²SCAN, a gap as narrow as this crystal's is often half the real one, or less."]}, "run_times": {"this_property": ["r²SCAN+SOC single point with band energies, 5 runs (14 atoms, 180 k-points): from 29 s (bands at 54 k-points) to 2.8 min (bands at 217 k-points) on 16 vCPUs, summing to 7.2 min.", "BoltzTraP2, band interpolation and Boltzmann transport, 4 runs (14 atoms, 8 bands): from 13 s (627 irreducible k-points) to 32 s (740 irreducible k-points) on 4 vCPUs (AMD EPYC), summing to 73 s.", "BoltzTraP2, band interpolation and search for valleys (14 atoms, 8 bands, 313 irreducible k-points): 2 s on 4 vCPUs (AMD EPYC).", "Together these used 2.0 vCPU-hours."]}}